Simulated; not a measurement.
{"formula": "CsBF4", "space_group": "Pnma", "property": "point defect", "of": {"defect": "interstitial F"}, "method": {"name": "DD-RSH-CAM supercell at one k-point, with the atoms held where r²SCAN left them after a search in PBEsol, and corrected for its size", "program": "VASP 6.6.1, with our DFT code for the band gap and the permittivities, and pydefect 0.10.1 for the correction"}, "notes": ["Charges from +1 to −1 were calculated, in a supercell of 48 atoms whose images lie 9.5 Å apart. There, at one mean-value k-point, away from Γ, VASP relaxed nine defect structures with PBEsol, and then, with r²SCAN, the best at each charge that the defect held. A relaxation stops, often at its first step in the second functional, once it is predicted to gain under 4 meV more in the first or 8 meV in the second, and that gain is counted. One that runs out of steps may have up to 50 meV left. The size correction (after Kumagai and Oba) uses a static permittivity of 4.2 to 5.4 by axis.", "Each charge's spin was chosen at a k-point that splits degenerate levels, and in PBEsol unless another came close there, so a higher one may be the true one. Only its likeliest places were calculated, so a lower one may have been missed. Only the nearest neighbours are listed, so longer bonds may be left out.", "The remaining notes are on the crystal's structure and ground state.", "The gap of a halide in r²SCAN is typically 25 to 35% too narrow, by our tests."], "caution": "Some of these results are doubtful; see the notes after them.", "structure": {"cell": {"a": 9.73, "b": 5.702, "c": 7.653}, "sites": [["Cs", "4c", 0.1967, 0.25, 0.1559], ["B", "4c", 0.0406, 0.25, 0.7047], ["F", "4c", 0.1237, 0.25, 0.556], ["F", "4c", 0.4013, 0.25, 0.8405], ["F", "8d", 0.0693, 0.0494, 0.806]], "relaxed_in": "r²SCAN", "starting_structure": "a measured one from the Crystallography Open Database"}, "values": {"host_band_gap_eV": 14.92, "stable_charges": [1, 0, -1], "transition_levels": [{"charges": "+1/0", "above_valence_band_eV": 2.24, "below_conduction_band_eV": 12.69}, {"charges": "0/-1", "above_valence_band_eV": 7.52, "below_conduction_band_eV": 7.41}]}, "ground_state": {"method": "r²SCAN", "program": "our DFT code", "energy_above_hull_meV_per_atom": 0, "magnetic_order": "none"}, "notes_on_the_results": {"notes": ["VASP then ran DD-RSH-CAM on three of the defect's structures and on the perfect cell, with the atoms held. Those are the states that were stable in r²SCAN or might become so, and the hybrid hasn't tested any other charge. The valence-band top is the perfect cell's highest level, moved by r²SCAN's step from its k-point to the true top, and the gap of 14.9 eV is DD-RSH-CAM's by our DFT code. DD-RSH-CAM's share of exact exchange falls from 100% at short range to 53% at long range, which is the inverse of the crystal's electronic permittivity, and is half way between at 0.3 Å.", "As the Fermi level rises through the gap, the defect's charge goes from +1 to 0, then −1. (+1/0) lies 2.24 eV above the valence-band top and 12.69 eV below the conduction-band bottom. (0/−1) lies 7.52 eV above the valence-band top and 7.41 eV below the conduction-band bottom.", "Counting from the valence-band top, the study from r²SCAN's energies, in HSE06's gap of 10.0 eV, has (+1/0) at 0.84 eV; (0/−1) at 3.71 eV. That puts (+1/0) 9.19 eV and (0/−1) 6.33 eV below HSE06's conduction-band bottom.", "At a charge of −1, it has 6 F at 2.73 to 3.10 Å, 4 Cs at 2.76 to 3.01 Å and 1 B at 3.21 Å. At a charge of 0, with one unpaired electron and 90% of the atoms' spin on one F, it has 2 F at 2.11 to 2.19 Å, and 2 F atoms have moved 0.9 to 1.1 Å away from it. At a charge of +1, it has 2 F at 1.71 Å, and 3 F atoms have moved 0.7 to 0.8 Å off their sites.", "At a charge of +1, DD-RSH-CAM leaves a force of 2.6 eV/Å, net of any in the perfect cell, on an atom, so that state might gain up to some tenths of an eV by relaxing.", "At a charge of −1 at least one starting structure didn't settle, or rearranged the whole cell, and is left out.", "In the study in r²SCAN, the last hole at a charge of +1 is bound hardly more deeply, if at all, than one that traps itself in the perfect crystal, which gains 1.95 eV with its self-interaction avoided. So it may belong or pass to the host, and that charge may not be stable. In our tests on seven alkali halides, DD-RSH-CAM's gap was within 0.45 eV of the measured one in five, and 0.8 and 1.3 eV too wide in the two fluorides. So this gap may be too wide, and levels may lie nearer one edge or both than is given.", "The remaining notes are on the crystal's structure and ground state.", "Learned potentials relaxed some other structures of this formula and put them higher, and DFT didn't calculate them, so one may still be lower."], "on_the_method": {"known_error": "This sort of defect wasn't checked systematically, but donors' levels deeper than 0.1 eV were 0.4 eV from measured ones on average, and anion vacancies' 0.2 eV."}}, "run_times": {"this_property": ["Our DFT code, r²SCAN DFPT permittivity and Born charges with their ground state (24 atoms, 24 k-points, further k-points of its own for the field's response): 13 s on 16 vCPUs (AMD EPYC).", "Our DFT code, RPA@r²SCAN dielectric matrix at one q-point with its ground state (24 atoms, 2 k-points, 1,771 empty bands, 150 eV screening cutoff): 84 s on 16 vCPUs (Intel Xeon).", "Our DFT code, DD-RSH-CAM single point (24 atoms, 18 k-points): 85 s on 16 vCPUs (Intel Xeon).", "Our DFT code, r²SCAN single point (24 atoms, 24 k-points): 24 s on 4 vCPUs (Intel Xeon).", "Our DFT code, HSE06 single point (24 atoms, 18 k-points): 45 s on 16 vCPUs (AMD EPYC).", "Our DFT code, r²SCAN single point with band energies (24 atoms, 54 k-points, bands at 4 k-points): 34 s on 4 vCPUs (Intel Xeon).", "Our DFT code, r²SCAN DFPT Γ-point phonons, permittivity and Born charges with their ground state (24 atoms, 24 k-points, further k-points of its own for the field's response): 32 s on 16 vCPUs (AMD EPYC).", "pydefect, finite-size charge corrections, 11 runs: 2 s each on 4 vCPUs, summing to 22 s.", "Its runs, timed or not, include those on the perfect crystal, and the semilocal search for the defect's structures."]}}